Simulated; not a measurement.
{"formula": "RbCuHgF6", "space_group": "Imma", "property": "relaxed structure and formation energy", "method": {"name": "r²SCAN", "program": "dft", "known_error": "On oxides and halides in our tests, it missed measured formation enthalpies by 0.07 eV per atom and volumes by 1% on average. Its competing phases and elements may have used any of our builds. Put on one zero, their energies agreed within 0.13 meV per atom in nine of ten, but about one magnetic run in fifty ended in another state."}, "notes": ["DFT took every step of the relaxation. No distortion of lower symmetry was looked for, except any that an order of spins or orbitals brings, so the crystal may be unstable against one.", "The values with spin–orbit coupling rest on a further run, with no atom moved and the spins started along c. All the others leave it out.", "The hull is built from a list of measured and predicted phases of these elements, in the same method. Most of those were relaxed by a learned potential and then loosely by DFT, which in a few left the potential's cell as it was.", "In our tests the cohesive energies of 22 transition metals missed by 0.4 eV per atom on average, and a compound carries its elements' errors in proportion.", "A label such as F1 counts that element's sites, in the structure's order.", "The formation energy is relative to bcc Rb, fcc Cu, solid Hg and F₂ molecules.", "Our list of phases has no other structure of this formula, so none was compared.", "r²SCAN can choose the wrong magnetic order, or give one to a crystal that really has none."], "caution": "Some of these results are doubtful; see the notes after them.", "values": {"formation_energy_eV_per_atom": -2.015, "energy_above_hull_meV_per_atom": 0, "cohesive_energy_eV_per_atom": 3.17, "band_gap_eV": 1.14, "gap_is_direct": true, "least_direct_gap_eV": 1.14, "density_g_per_cm3": 5.55, "volume_Å3_per_atom": 15.42, "magnetic_order": "antiferromagnetic", "kind_of_order_is_decided_in_this_method": true, "net_moment_μB_per_formula_unit": 0.0, "formation_energy_with_spin_orbit_eV_per_atom": -2.008, "band_gap_with_spin_orbit_eV": 1.04, "dimensions_of_bonding": 3, "is_polar": false, "nearest_neighbours_Å": {"Cu–F": 1.88, "Hg–F": 2.2, "Rb–F": 2.94}, "neighbours": {"Rb": "9 F (4 at 2.94, 1 at 2.96 and 4 at 3.00 Å) [2 more F at 3.67 Å]", "Cu": "6 F (4 at 1.88 and 2 at 1.89 Å) [CuF₆ octahedron, angles 87 to 93°]", "Hg": "6 F (2 at 2.20 and 4 at 2.43 Å) [2 more F at 2.80 Å]", "F1": "2 Cu at 1.89 Å (152° apart)", "F2": "2 Hg at 2.20 Å (118° apart) and 1 Rb at 2.96 Å", "F3": "1 Cu at 1.88 Å, 1 Hg at 2.43 Å (Cu–F–Hg 115°) and 2 Rb at 2.94 and 3.00 Å"}, "shortest_distances_of_other_pairs_Å": {"Cu–Hg": 3.64, "Cu–Cu": 3.66, "Hg–Hg": 3.75, "Rb–Cu": 3.92}, "lowest_mixture_of_other_formulas": [{"formula": "RbCuF4", "space_group": "P-62m", "share_of_atoms": 0.667, "formation_energy_eV_per_atom": -2.205, "structure_is_from": "our own calculations"}, {"formula": "HgF2", "space_group": "Fm-3m", "share_of_atoms": 0.333, "formation_energy_eV_per_atom": -1.614, "structure_is_from": "the Materials Project"}], "energy_above_that_mixture_meV_per_atom": -7}, "structure": {"cell": {"a": 7.507, "b": 7.323, "c": 10.096}, "sites": [["Rb", "4e", 0, 0.25, 0.6562], ["Cu", "4a", 0, 0, 0], ["Hg", "4c", 0.25, 0.25, 0.25], ["F", "4e", 0, 0.25, 0.0445], ["F", "4e", 0, 0.25, 0.3628], ["F", "16j", 0.176, 0.0283, 0.8697]], "relaxed_in": "r²SCAN", "before_relaxation": {"source": "a calculated one from the Alexandria database", "space_group": "Imma", "cell": {"a": 7.584, "b": 7.607, "c": 10.2}, "sites": [["Rb", "4e", 0, 0.25, 0.655], ["Cu", "4a", 0, 0, 0], ["Hg", "4c", 0.25, 0.25, 0.25], ["F", "4e", 0, 0.25, 0.0378], ["F", "4e", 0, 0.25, 0.366], ["F", "16j", 0.1769, 0.0227, 0.8685]]}}, "notes_on_the_results": {"notes": ["Through its 6 F, Cu shares corners with 2 Cu (Cu–F–Cu 152°) and 4 Hg. Through its 6 F, Hg shares corners with 4 Cu and 2 Hg (Hg–F–Hg 118°). That count leaves out Rb.", "Started from a learned potential's guess instead, DFT relaxes the crystal into another form, which isn't clearly lower.", "The relaxed crystal is itself among the listed phases, one from our own calculations.", "The band gap is direct, at the zone-boundary point k = (0, 0.5, 0.5). Here k is in the reciprocal axes of the conventional cell.", "Without a U, the gap in r²SCAN of a compound with moments on an open d shell can be several times too narrow."]}, "run_times": {"relaxation_and_ground_state": ["The learned potential PET-MAD, first guess at the structure, which DFT may not use (18 atoms): 11 s on 4 vCPUs (Intel Xeon).", "r²SCAN single point, 8 runs (18 atoms): from 7 s (72 k-points, light settings) to 18 s (192 k-points) on 4 vCPUs (Intel Xeon), summing to 1.8 min.", "r²SCAN single point, 13 runs (spin-polarised): from 7 s (36 atoms, 36 k-points, light settings) to 31 s (72 atoms, 16 k-points, light settings) on 16 vCPUs, summing to 3.1 min.", "r²SCAN relaxation, 4 runs (18 atoms): from 7 s (3×3×3 k-mesh, spin-polarised, 5 steps) to 17 s (45 k-points, spin-polarised, 6 steps) on 16 vCPUs (Intel Xeon), summing to 46 s.", "r²SCAN single point with band energies, 3 runs (18 atoms, spin-polarised): from 15 s (3×3×3 k-mesh, bands at 16 k-points) to 30 s (5×5×5 k-mesh, bands at 81 k-points) on 16 vCPUs (Intel Xeon), summing to 63 s.", "r²SCAN+SOC single point with band energies (18 atoms, 3×3×3 k-mesh, bands at 16 k-points): 23 s on 16 vCPUs (Intel Xeon).", "Together these used 93 vCPU-minutes."]}}